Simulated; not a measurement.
{"formula": "Pd8AuIn2", "space_group": "C2/m", "property": "optical response and colour of a metal", "method": {"name": "r²SCAN", "program": "dft", "known_error": "In our tests on 21 metals, its reflectance near 633 nm missed the measured one by 4 percentage points in the median, but by 19 to 28 in copper, TiN and AuAl₂, and in an earlier test by 38 in VN."}, "notes": ["The spectrum is that of independent particles, without local fields or spin–orbit coupling. The free electrons' damping isn't calculated, but taken as 0.1 eV. The transitions between bands are smeared by 0.1 eV, and their lifetimes, which would smooth peaks and dips, are left out.", "A reflectance is a flat surface's at normal incidence, and the colour is that of its mirror reflection in daylight. They and ε are means over polarisations. The film is free-standing and has that mean ε, and the sunlight is AM1.5G. The sphere is far smaller than the wavelength, and a value for a range is a mean over photon energy.", "The lowest plasmon is taken as the first energy at which ε₁ rises through zero with an ε₂ under 2, or under 5 if that zero is sharp."], "structure": {"cell": {"a": 14.166, "b": 4.09, "c": 6.366, "beta": 107.5}, "sites": [["Pd", "4i", 0.0948, 0, 0.4562], ["Pd", "4i", 0.1769, 0, 0.9099], ["Pd", "4i", 0.3575, 0, 0.807], ["Pd", "4i", 0.4599, 0, 0.2744], ["Au", "2a", 0, 0, 0], ["In", "4i", 0.2792, 0, 0.3421]], "relaxed_in": "r²SCAN", "starting_structure": "a calculated one from the Alexandria database"}, "values": {"unscreened_plasma_energy_of_free_electrons_eV": 4.82, "least_unscreened_plasma_energy_over_polarisations_eV": 4.28, "polarisation_of_plasmon_and_onset": "in the direction in which the crystal conducts best", "lowest_plasmon_eV": null, "interband_onset_eV": null, "reflectance_percent": {"450 nm": 54, "550 nm": 59, "633 nm": 62, "650 nm": 63}, "permittivity_at_633_nm": {"ε1": -8.2, "ε2": 17}, "interband_ε2": {"0.5 eV": 63, "0.75 eV": 59, "1 eV": 36, "1.25 eV": 28, "1.5 eV": 24, "2 eV": 17, "3 eV": 10, "5 eV": 5.4}, "plasmonic_quality_−ε1/ε2_at_633_nm": 0.47, "colour_CIELAB": {"L*": 81, "a*": 1, "b*": 4, "C*": 5}, "sunlight_absorbed_by_an_opaque_piece_percent": 35, "daylight_through_a_10_nm_film_percent": 28, "width_of_hyperbolic_range_eV": 0.0, "absorption_of_a_small_sphere_in_water_um2_per_um3": {"400 to 700 nm": 20, "700 to 1350 nm": 4.8}, "mean_interband_ε2_from_800_to_2500_nm": 40}, "ground_state": {"method": "r²SCAN", "program": "dft", "energy_above_hull_meV_per_atom": 36, "magnetic_order": "none"}, "notes_on_the_results": {"notes": ["The free electrons' plasma energy is 4.82 eV (5.2 at 30° from c, 4.9 at 13° from a and 4.3 along b). The plasmon is given for light polarised in the direction in which the crystal conducts best. That polarisation's ε₁ first rises through zero at 6.52 eV, but with an ε₂ of 3.8 that is too damped to count as a plasmon. With such a loss a zero counts only if its width is under a fifth of its energy, and this one's width is more than that energy. That polarisation has no plasmon up to 24 eV.", "For light polarised in the direction in which the crystal conducts best, the ε₂ of the transitions between bands is already over 1 at 0.3 eV, the lowest energy that is looked at, so no onset is given.", "At 633 nm, depending on the polarisation, the reflectance runs from 61 to 63%, a contrast of 2 points.", "The absorption of a small sphere of it in water has no strong, clear peak between 0.5 and 5 eV, but rises to 76 μm² per μm³ by 5 eV. The sphere's plasmon needs ε₁ near −3.5 and a small ε₂.", "From 6.45 eV to 7.72 eV, ε₁ is negative for one polarisation and positive for another, and that is the widest of several such stretches. But to count as hyperbolic it has to be larger in size than ε₂ in both, and no such range is 0.05 eV wide. Within that stretch it comes nearest at 6.79 eV, where ε is −0.12 + 4.0i at 29° from a and 0.11 + 3.6i at 47° from c."]}, "run_times": {"this_property": ["r²SCAN single point with independent-particle optics (11 atoms, 384 k-points, 190 bands, k·p interpolation between the k-points): 4.2 min on 16 vCPUs (Intel Xeon)."]}}